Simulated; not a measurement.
{"formula": "Li3CoFeO5", "space_group": "C2/m", "property": "relaxed structure and formation energy", "method": {"name": "r²SCAN+U (U = 2.3 eV on Co and 2.5 eV on Fe)", "program": "dft", "known_error": "On oxides and halides with a U in our tests, it missed measured formation enthalpies by 0.03 eV per atom and volumes by 1% on average. Its competing phases and elements may have used any of our builds. Put on one zero, their energies agreed within 0.13 meV per atom in nine of ten, but about one magnetic run in fifty ended in another state."}, "notes": ["The hull is built from a list of measured and predicted phases of these elements, in the same method. Most of those were relaxed by a learned potential and then loosely by DFT, which in a few left the potential's cell as it was.", "The energies of the metals with a U, and of O₂, F₂ and Cl₂, each have a shift that is fitted to measured formation enthalpies.", "A label such as Li1 counts that element's sites, in the structure's order.", "The formation energy is relative to bcc Li, Co's fitted energy, Fe's fitted energy and O₂'s fitted energy.", "Our list of phases has no other structure of this formula, so none was compared.", "Its gap is called direct or indirect in the zone of the magnetic cell, which is twice as large as the crystal's primitive cell and folds its bands.", "In our tests on oxides, the gap in r²SCAN with a U missed measured ones by 0.5 eV on average, and was about as often too wide as too narrow.", "r²SCAN+U can choose the wrong magnetic order, or give one to a crystal that really has none."], "caution": "Some of these results are doubtful; see the notes after them.", "structure": {"cell": {"a": 4.881, "b": 14.383, "c": 4.973, "beta": 108.49}, "sites": [["Li", "2a", 0, 0, 0], ["Li", "2d", 0, 0.5, 0.5], ["Li", "4g", 0, 0.2021, 0], ["Li", "4g", 0, 0.4049, 0], ["Co", "4h", 0, 0.299, 0.5], ["Fe", "4h", 0, 0.099, 0.5], ["O", "4i", 0.2301, 0, 0.743], ["O", "8j", 0.245, 0.107, 0.2828], ["O", "8j", 0.2444, 0.2029, 0.7225]], "relaxed_in": "r²SCAN+U (U = 2.3 eV on Co and 2.5 eV on Fe)", "before_relaxation": {"source": "a guess, made by putting other elements into another crystal's structure, and relaxing or resizing it with learned potentials", "space_group": "C2/m", "cell": {"a": 4.845, "b": 14.23, "c": 4.974, "beta": 108.71}, "sites": [["Li", "2a", 0, 0, 0], ["Li", "2d", 0, 0.5, 0.5], ["Li", "4g", 0, 0.2005, 0], ["Li", "4g", 0, 0.406, 0], ["Co", "4h", 0, 0.2992, 0.5], ["Fe", "4h", 0, 0.0996, 0.5], ["O", "4i", 0.2268, 0, 0.7389], ["O", "8j", 0.2447, 0.1073, 0.2805], ["O", "8j", 0.2455, 0.2018, 0.7206]]}}, "values": {"formation_energy_eV_per_atom": -1.777, "energy_above_hull_meV_per_atom": 21, "band_gap_eV": 0.58, "gap_is_direct": false, "least_direct_gap_eV": 0.62, "density_g_per_cm3": 4.33, "volume_Å3_per_atom": 8.28, "magnetic_order": "antiferromagnetic", "kind_of_order_is_decided_in_this_method": true, "net_moment_μB_per_formula_unit": 0.0, "dimensions_of_bonding": 3, "is_polar": false, "nearest_neighbours_Å": {"Fe–O": 1.85, "Co–O": 1.91, "Li–O": 1.95}, "neighbours": {"Li1": "6 O (2 at 1.95 and 4 at 2.17 Å) [LiO₆ octahedron, uneven bonds, angles 84 to 96°]", "Li2 and Li3": "6 O at 2.05 to 2.09 Å [LiO₆ octahedron, angles 83 to 97°]", "Li4": "6 O (2 at 2.04, 2 at 2.16 and 2 at 2.19 Å) [LiO₆ octahedron, angles 82 to 96°]", "Co": "6 O (2 at 1.91, 2 at 1.92 and 2 at 1.93 Å) [CoO₆ octahedron, angles 85 to 96°]", "Fe": "6 O (2 at 1.85, 2 at 1.97 and 2 at 2.01 Å) [FeO₆ octahedron, angles 84 to 94°]", "O1": "4 Li (1 at 1.95, 2 at 2.04 and 1 at 2.05 Å) and 2 Fe at 1.97 Å", "O2": "1 Fe at 1.85 Å, 1 Co at 1.92 Å and 4 Li at 2.05 to 2.17 Å", "O3": "2 Co at 1.91 and 1.93 Å, 1 Fe at 2.01 Å and 3 Li (1 at 2.06, 1 at 2.09 and 1 at 2.19 Å)"}, "shortest_distances_of_other_pairs_Å": {"Li–Li": 2.73, "Co–Co": 2.82, "Li–Fe": 2.83, "Co–Fe": 2.85, "Fe–Fe": 2.85, "Li–Co": 2.85}, "lowest_mixture_of_other_formulas": [{"formula": "Li4CoFeO6", "space_group": "C2", "share_of_atoms": 0.6, "formation_energy_eV_per_atom": -1.781, "structure_is_by_analogy": true}, {"formula": "LiCoO2", "space_group": "R-3m", "share_of_atoms": 0.2, "formation_energy_eV_per_atom": -1.699, "structure_is_from": "the Materials Project"}, {"formula": "LiFeO2", "space_group": "I4_1/amd", "share_of_atoms": 0.2, "formation_energy_eV_per_atom": -1.949, "structure_is_from": "the Materials Project"}], "energy_above_that_mixture_meV_per_atom": 21}, "notes_on_the_results": {"notes": ["DFT reaches this structure both by itself and after a learned potential has taken the relaxation's first steps. No distortion of lower symmetry was looked for, except any that an order of spins or orbitals brings, so the crystal may be unstable against one.", "Through its 6 O, each Li shares edges with 6 to 8 Li, 0 to 4 Co and 2 to 4 Fe, and corners with 0 to 6 Li (Li–O–Li 169 to 176°), 0 to 4 Co and 0 to 4 Fe. Through its 6 O, Co shares edges with 7 Li, 2 Co and 3 Fe, and corners with 6 Li. Through its 6 O, Fe shares edges with 8 Li, 3 Co and 1 Fe, and corners with 6 Li.", "The relaxed crystal is itself among the listed phases, one built by analogy with a form of Li₃CoRuO₅.", "Occupations of the d shells' natural orbitals, out of 1 for each spin, with U = 2.3 eV on Co and 2.5 eV on Fe: Co, 0.99 × 3, 0.34, 0.33 in both spins; Fe, majority 1.00 × 3, 0.99, 0.72 and minority 0.37, 0.32, 0.16 × 2, 0.10.", "The electrons with a U may settle in several states, and this is the lowest that a search found in this cell."]}, "run_times": {"relaxation_and_ground_state": ["The learned potential PET-OMat, first guess at the structure, which DFT may not use (20 atoms): 9 s on 4 vCPUs (Intel Xeon).", "r²SCAN+U single point, 34 runs: from 13 s (20 atoms, 60 k-points, light settings) to 1.7 min (20 atoms, 60 k-points, spin-polarised) on 4 vCPUs (Intel Xeon), summing to 24 min.", "r²SCAN+U single point, 44 runs (spin-polarised): from 8 s (20 atoms, 100 k-points, light settings) to 2.0 min (40 atoms, 160 k-points) on 16 vCPUs (Intel Xeon), summing to 26 min.", "r²SCAN+U search for the lowest filling of the orbitals, 7 runs (spin-polarised, light settings): from 47 s (40 atoms, 9 k-points) to 8.8 min (20 atoms, 15 k-points) on 4 vCPUs (Intel Xeon), summing to 37 min.", "r²SCAN+U search for the lowest filling of the orbitals (40 atoms, 12 k-points, spin-polarised, light settings): 24 s on 16 vCPUs (Intel Xeon).", "r²SCAN+U single point, 2 runs (20 atoms, 60 k-points, spin-polarised): 65 s to 1.7 min each on 4 vCPUs (Intel Xeon).", "r²SCAN+U single point, 3 runs (20 atoms, 162 k-points, spin-polarised, light settings): 47 s to 3.9 min each on 16 vCPUs (Intel Xeon), summing to 5.6 min.", "r²SCAN+U relaxation, 6 runs (spin-polarised): from 16 s (20 atoms, 60 k-points, 7 steps) to 55 s (20 atoms, 60 k-points, 6 steps) on 16 vCPUs (Intel Xeon), summing to 2.9 min.", "r²SCAN+U single point with band energies, 2 runs (40 atoms, 160 k-points, spin-polarised): 96 s (bands at 52 k-points) and 3.0 min (bands at 260 k-points) on 16 vCPUs (Intel Xeon).", "Together these used 15 vCPU-hours."]}}